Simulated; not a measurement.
{"material": "P4mm BaTiO₃(110), distorted by relaxation, on Im-3m Mo(110)", "what": "A dielectric film's permittivity, and the inverse capacitance of its ideal interface, calculated in r²SCAN+rVV10", "check_against_measurements": "The interface capacitance from this method failed its check against measurements, so it is only an ideal, abrupt interface's and shouldn't be taken for a real device's. On six measured capacitors it did worse than guessing, being about 60 m²/F too low for two of amorphous Al₂O₃, for which sapphire stood in, and from 7 too low to 9 too high for the others. The permittivities were far better than guessing, but also missed the bars that were set beforehand: the static one through a few crystals with soft modes, and the electronic one narrowly.", "cell": {"method": "Both lattices are from r²SCAN+rVV10 in VASP, and the electrode is strained to fit the film. This is the pair's smallest fit, whose faces needn't be those that would grow. The learned potential PET-MAD, with D3's dispersion, relaxed 32 placings and chose the endings and how the two lie. r²SCAN+rVV10 in our DFT code then relaxed the stack to 0.01 eV/Å, within any symmetry that it nearly had, and with the electrode's last 3 Å held where that potential left it. The DFT runs have no spin. It wasn't searched for unstable modes, and nothing tests whether the two would react.", "film": {"bulk_lattice_lengths_A": [3.976, 3.976, 4.038], "atoms": 80, "thickness_between_outer_atoms_A": 22.3, "plane_at_the_interface_before_relaxing": "2 O"}, "electrode": {"bulk_lattice_lengths_A": [3.149, 3.149, 3.149], "atoms": 30, "thickness_between_outer_atoms_A": 8.6, "plane_at_the_interface_before_relaxing": "6 Mo", "strain_in_the_plane": "+4.7% and +3.1%"}, "shortest_distance_across": "2.05 Å, from the electrode's Mo to the film's O"}, "warnings": ["Some of these results are doubtful; see the notes after them."], "with_frozen_ions": {"method": "r²SCAN+rVV10, with electrons and then holes drawn in by a charged sheet over the film. The ions are frozen.", "program": "our DFT code", "no_value": "The gate changed the filling of the film's own levels by more than our limit, which is 2% of the added carriers, with both electrons and holes. That says nothing of a real stack's leakage, since this functional's gaps are too narrow and the levels may belong to the film's cut faces."}, "bulk_crystal": {"method": "The dielectric response of the film's bulk crystal in r²SCAN+rVV10, along the film's normal, at 0 K and in a fixed cell", "program": "our DFT code", "known_error": "Against measurements, the electronic value was 5% too high on average (41 crystals). The static one was a median of 5% off (43), but up to 60% too high where a mode is soft, and over three times too high in rutile.", "why_null": "The crystal has an unstable mode at 0 K, and so no static permittivity.", "pressure_at_this_lattice_GPa": 0.0, "static_permittivity": null, "electronic_permittivity": 5.81}, "structure": {"about": "As relaxed above. The first 80 atoms are the film's.", "cell_in_the_plane_A": [[0.0, 5.623], [-8.076, 0.0]], "symbols": "O Ba Ti O O O Ba Ti O O O Ba Ti O O O Ba Ti O O O Ba Ti O O O Ba Ti O O O Ba Ti O O O Ba Ti O O O Ba Ti O O O Ba Ti O O O Ba Ti O O O Ba Ti O O O Ba Ti O O O Ba Ti O O O Ba Ti O O O Ba Ti O O Mo Mo Mo Mo Mo Mo Mo Mo Mo Mo Mo Mo Mo Mo Mo Mo Mo Mo Mo Mo Mo Mo Mo Mo Mo Mo Mo Mo Mo Mo", "positions_A": "-2.00 4.12 38.23; -4.00 2.75 37.21; -1.96 5.34 36.99; 0.00 0.05 37.05; -2.01 1.49 35.76; -2.00 4.22 35.57; -3.98 5.54 34.23; -1.89 2.64 34.28; -0.03 2.76 34.28; -2.01 4.17 32.80; -2.00 1.34 32.89; -3.98 2.71 31.45; -1.91 -0.15 31.44; -0.03 -0.06 31.43; -2.01 1.36 30.01; -2.00 4.17 30.02; -3.98 -0.08 28.63; -1.92 2.70 28.65; -0.02 2.75 28.61; -2.01 4.17 27.18; -2.00 1.34 27.20; -3.99 2.74 25.83; -1.94 -0.08 25.86; -0.01 -0.06 25.79; -2.01 1.36 24.35; -2.00 4.15 24.35; -4.00 -0.06 23.02; -1.95 2.75 23.07; -0.02 2.75 22.96; -2.01 4.16 21.49; -2.01 1.32 21.53; -4.01 2.77 20.20; -1.95 -0.04 20.25; -0.04 5.57 20.10; -2.09 1.37 18.72; -2.08 4.15 18.56; -4.01 -0.03 17.42; -1.86 2.68 17.39; -0.02 2.73 17.37; -2.03 1.27 15.99; -6.04 4.13 38.23; 0.04 2.75 37.21; -5.99 5.34 36.99; -4.04 0.05 37.05; -6.05 1.49 35.76; -6.04 4.22 35.57; -8.02 5.54 34.23; -5.93 2.64 34.28; -4.07 2.76 34.28; -6.05 4.17 32.80; -6.04 1.34 32.89; -8.01 2.71 31.45; -5.95 -0.15 31.44; -4.06 -0.06 31.43; -6.05 1.36 30.02; -6.04 4.17 30.02; -8.02 -0.08 28.63; -5.96 2.70 28.65; -4.06 2.75 28.61; -6.05 4.17 27.18; -6.04 1.34 27.20; -8.03 2.74 25.83; -5.98 -0.09 25.86; -4.05 -0.06 25.79; -6.04 1.36 24.35; -6.04 4.15 24.35; -8.03 -0.06 23.02; -5.99 2.74 23.06; -4.06 2.76 22.95; -6.07 4.16 21.50; -6.06 1.32 21.52; -8.03 2.76 20.21; -5.97 -0.06 20.25; -4.07 5.55 20.16; -5.98 1.39 18.70; -6.04 4.17 18.60; -8.04 -0.07 17.43; -6.04 2.71 17.37; -4.29 2.98 16.78; -6.12 1.20 15.95; -4.76 0.65 6.00; -6.11 5.34 8.02; -4.76 0.66 10.20; -6.13 5.31 12.35; -4.90 0.45 14.37; -7.46 1.59 6.00; -0.73 0.65 8.02; -7.45 1.59 10.19; -0.75 0.67 12.35; -7.39 1.72 14.43; -2.07 2.52 6.00; -3.42 1.59 8.02; -2.10 2.52 10.18; -3.43 1.60 12.39; -2.06 2.61 14.41; -4.76 3.46 6.00; -6.11 2.52 8.02; -4.75 3.48 10.20; -6.08 2.51 12.38; -4.72 3.58 14.60; -7.46 4.40 6.00; -0.73 3.46 8.02; -7.46 4.39 10.17; -0.74 3.47 12.32; -7.48 4.29 14.32; -2.07 5.33 6.00; -3.42 4.40 8.02; -2.07 5.35 10.20; -3.39 4.40 12.36; -1.97 5.34 14.45"}, "notes_on_the_results": {"warnings": ["In the film's middle, bonds have changed by 0.05 Å rms and the spacing by +0.2%. So it is no longer quite the named crystal."]}, "run_times": ["structure search with the learned potential PET-MAD and D3 (110 atoms): 295 s on 16 vCPUs (AMD EPYC).", "r²SCAN+rVV10 relaxation of the stack in our DFT code (110 atoms): 1,499 s on 16 vCPUs (AMD EPYC).", "r²SCAN+rVV10 gating of the stack with frozen ions in our DFT code, 2 runs (110 atoms): 592 to 621 s each on 16 vCPUs (AMD EPYC).", "r²SCAN+rVV10 dielectric response of the bulk crystal in our DFT code (5 atoms): 34 s on 16 vCPUs (AMD EPYC)."]}